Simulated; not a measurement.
{"formula": "Y3Pt7Au2", "space_group": "R-3m", "property": "Mössbauer parameters", "of": {"nucleus": "197Au"}, "method": {"name": "r²SCAN", "program": "dft", "known_error": "Those of linear gold(I) were 11 to 38% too small, and those of square-planar gold(III) up to 1.9 mm/s off, most of all where the measured one is near zero."}, "notes": ["Spin–orbit coupling is left out, which can move the gradients at and beside Pt and Au. In our tests it moved some heavy elements' by next to nothing, and Bi's in Bi₂Se₃ by over half.", "The line was fitted to shifts from −1.47 to +2.45 mm/s, so one outside that range may be further off."], "values": {"sites": {"Au": {"isomer_shift_mm_per_s": null, "quadrupole_splitting_mm_per_s": -2.57, "Vzz_1e21_V_per_m2": -24.2, "asymmetry": 0, "Vzz_axis": "along c"}}}, "structure": {"cell": {"a": 5.419, "c": 26.531}, "sites": [["Y", "3a", 0, 0, 0], ["Y", "6c", 0, 0, 0.1395], ["Pt", "3b", 0, 0, 0.5], ["Pt", "18h", 0.1643, 0.8357, 0.2466], ["Au", "6c", 0, 0, 0.3336]], "relaxed_in": "r²SCAN", "starting_structure": "a guess, made by putting other elements into a known structure and scaling its cell"}, "ground_state": {"method": "r²SCAN", "program": "dft", "energy_above_hull_meV_per_atom": 80, "magnetic_order": "none"}, "notes_on_the_results": {"notes": ["The parameters are for atoms at rest. Velocities are for the γ ray of 77.3 keV. The splitting has the sign of eQVzz, for the ground level's tabulated quadrupole moment Q of +547 mb (Stone, IAEA, INDC(NDS)-0833, 2021).", "At Au the isomer shift comes out as +2.73 mm/s.", "By Löwdin's projections in the DFT code, Au's d orbitals hold 9.64 electrons, and dxy + dx²−y² − (dxz + dyz)/2 − dz² is +0.04, with z along the axis of Vzz. These counts move charge from anions to cations, so they compare only between sites with like neighbours, and to about 0.03 electron. A positive imbalance makes Vzz more positive, but uneven p orbitals, which aren't counted, often outweigh it.", "The isomer shift is against a source in Pt, from the density at the nucleus by a straight line that is fitted to the measured shifts of 12 sites. It misses those by nearly a fifth of their range, so the shift isn't given as a value."]}, "run_times": {"this_property": ["r²SCAN single point with electric field gradients (12 atoms, 864 k-points): 69 s on 4 vCPUs (Intel Xeon).", "r²SCAN single point with electric field gradients on a coarser k-mesh as a check (12 atoms, 500 k-points): 52 s on 4 vCPUs (Intel Xeon).", "r²SCAN single point (12 atoms, 500 k-points): 38 s on 4 vCPUs (AMD EPYC).", "Together these used 11 vCPU-minutes."]}}